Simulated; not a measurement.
{"formula": "C14H12InN5O8", "space_group": "Aea2", "property": "Bader charges", "method": {"name": "r²SCAN+rVV10, with Bader's analysis of the density", "program": "our DFT code", "known_error": "In our tests on over 100 crystals, our DFT code's and VASP's mean charges of an element differed by 0.01 e in the median, and by about 0.3 e at most, in perchlorates, where our DFT code's match a calculation with all the electrons."}, "notes": ["Sites are numbered by element in the order of the structure's list, and are given only where an element's atoms differ by 0.05 e or more.", "A Bader charge is not an oxidation state: in a salt it's usually smaller, and in an alloy it also counts how the atoms share the space.", "Our own script averages the atoms' charges, and gives any maximum of the density on a bond between two like atoms of a non-metal or metalloid to those atoms.", "The remaining notes are on the crystal's structure and ground state.", "The gap in r²SCAN+rVV10 is typically 20 to 30% too narrow, by our tests."], "caution": "The crystal's structure or ground state is in some doubt; see the notes after the results.", "structure": {"cell": {"a": 10.732, "b": 12.05, "c": 12.915}, "sites": [["In", "4a", 0, 0, -0.0035], ["C", "8b", 0.0238, 0.1717, 0.1739], ["C", "8b", 0.0513, 0.2217, 0.2681], ["C", "8b", 0.0792, 0.2881, 0.603], ["C", "8b", 0.097, 0.4433, 0.0382], ["C", "8b", 0.15, 0.1788, 0.3237], ["C", "8b", 0.1781, 0.0352, 0.8361], ["C", "8b", 0.2121, 0.0873, 0.2821], ["O", "8b", 0.1057, 0.3489, 0.525], ["O", "8b", 0.1294, 0.1987, 0.6243], ["O", "8b", 0.1275, 0.4515, 0.3015], ["O", "8b", 0.145, 0.0864, 0.9191], ["N", "4a", 0, 0, 0.6007], ["N", "8b", 0.0875, 0.0837, 0.1406], ["N", "8b", 0.1795, 0.0395, 0.1931], ["H", "8b", -0.0019, 0.2918, 0.2956], ["H", "8b", 0.0432, 0.0579, 0.6466], ["H", "8b", 0.0516, 0.3871, 0.984], ["H", "8b", 0.1506, 0.0064, 0.4977], ["H", "8b", 0.1586, 0.3984, 0.0902], ["H", "8b", 0.1784, 0.2142, 0.3972]], "relaxed_in": "r²SCAN+rVV10", "starting_structure": "a measured one from the Crystallography Open Database"}, "values": {"mean_charges_e": {"In": 2.0, "C": 0.7, "O": -1.24, "N": -0.77, "H": 0.17}, "charges_of_unlike_sites_e": {"C1": 0.51, "C2": 0.02, "C3": 1.78, "C4": 0.27, "C5": 0.0, "C6": 1.75, "C7": 0.55, "N1": -1.1, "N2": -0.76, "N3": -0.62, "H1": 0.14, "H2": 0.49, "H3": 0.05, "H4": 0.07, "H5": 0.11, "H6": 0.16}, "mean_basin_volumes_Å3": {"In": 12.0, "C": 8.6, "O": 16.9, "N": 12.0, "H": 5.6}}, "ground_state": {"method": "r²SCAN+rVV10", "program": "our DFT code", "energy_above_hull_meV_per_atom": 241, "magnetic_order": "none"}, "notes_on_the_results": {"notes": ["The basins leave out 6% of the cell, where the density is under 0.001 electrons per bohr³.", "The remaining notes are on the crystal's structure and ground state.", "The crystal's relaxation moved far from the starting structure.", "Its cell's a ends 17% shorter than in the measured structure from which it began. The calculation leaves out thermal and zero-point expansion."]}, "run_times": {"this_property": ["Our DFT code, r²SCAN+rVV10 single point with Bader charges (80 atoms, 54 k-points): 86 s on 16 vCPUs (AMD EPYC)."]}}